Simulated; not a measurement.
{"material": "Pb(001) on WSi₂(101) (molybdenum disilicide structure)", "family": "metal films on silicides and a germanide", "design": {"metal": "Pb(001)", "substrate": "WSi2(101)"}, "interface": "Pb(001) on WSi₂(101) (molybdenum disilicide structure)", "metal_structure": "fcc", "model": "A clean film on a clean face, at 0 K. It is strained to a common cell with at least six of its atoms to a layer, and never to a smaller one or a multiple of that, even where the two lattices match, so it usually meets the face at many different sites. The work of adhesion is the work to part them, or twice the metal's surface energy if that is less. The contact angle follows from it by the Young–Dupré equation.", "method": "r²SCAN+rVV10 with PAW at 450 eV, in the DFT code. The learned potential PET-MAD searched for the face's reconstruction and the film's placing, and DFT relaxed the lowest that it found, with the ceramic's lower half held and the film's outer layers rigid. There is no dipole correction. Each material's crystal and surface energy, and an insulator's band edges, were calculated once beforehand, and aren't among this design's timed runs.", "check_against_measurements": {"summary": "No measurement of wetting was found for these crystals, so the values are unchecked. On insulating oxides and halides, the same method's changes were 0.73 J/m² off, against 0.84 for predicting none.", "properties": {}}, "caution": "Some of these results are doubtful; see the notes after them.", "work_of_adhesion_J_per_m2": 0.93, "work_to_part_J_per_m2": 1.34, "work_to_part_before_sides_relax_J_per_m2": 1.62, "work_to_part_by_PET_MAD_J_per_m2": 1.11, "given_back_as_sides_relax_J_per_m2": {"film": 0.26, "ceramic": 0.02}, "contact_angle_degrees": 0, "metal_surface_energy_J_per_m2": 0.47, "ceramic_surface_energy_mean_of_both_faces_J_per_m2": 2.57, "first_layer_above_highest_ceramic_atom_angstrom": 2.21, "first_layer_to_nearest_ceramic_atom": {"Pb–Si": {"least_angstrom": 2.76, "mean_angstrom": 2.91, "film_atoms": 9, "film_atoms_near_the_least": 9, "near_means_within_angstrom": 0.35}, "Pb–W": {"least_angstrom": 2.97, "mean_angstrom": 3.29, "film_atoms": 9, "film_atoms_near_the_least": 5, "near_means_within_angstrom": 0.35}}, "in_the_top_angstrom_of_a_cell_of_the_bare_face": "1 Si and 1 W", "area_angstrom2": 108.1, "film_principal_strains": [0.028, -0.0481], "angle_as_laid_between_film_shortest_in_plane_bond_and_face_shortest_repeat_degrees": 33.3, "k_mesh": [3, 3, 1], "crystals": ["WSi₂ is indexed in I4/mmm, with a = 3.205 Å, c = 7.796 Å, as DFT relaxed it. It started from the Crystallography Open Database's entry 1532195, which PET-MAD relaxed first."], "structure_relaxed_by_PET_MAD": {"cell_angstrom": [[-5.6, 8.988, 0.0], [-10.157, -2.996, 0.0], [0.0, 0.0, 28.897]], "elements": ["Si", "Si", "Si", "Si", "Si", "Si", "Si", "Si", "W", "W", "W", "W", "W", "W", "W", "W", "Si", "Si", "Si", "Si", "Si", "Si", "Si", "Si", "Si", "Si", "Si", "Si", "Si", "Si", "Si", "Si", "W", "W", "W", "W", "W", "W", "W", "W", "Si", "Si", "Si", "Si", "Si", "Si", "Si", "Si", "Si", "Si", "Si", "Si", "Si", "Si", "Si", "Si", "W", "W", "W", "W", "W", "W", "W", "W", "Si", "Si", "Si", "Si", "Si", "Si", "Si", "Si", "Pb", "Pb", "Pb", "Pb", "Pb", "Pb", "Pb", "Pb", "Pb", "Pb", "Pb", "Pb", "Pb", "Pb", "Pb", "Pb", "Pb", "Pb", "Pb", "Pb", "Pb", "Pb", "Pb", "Pb", "Pb", "Pb", "Pb", "Pb", "Pb", "Pb", "Pb", "Pb", "Pb", "Pb", "Pb", "Pb"], "positions_angstrom": [[-3.265, 1.242, 5.5], [-7.774, 1.242, 5.5], [-12.283, 1.242, 5.5], [-6.635, 4.239, 5.5], [-11.144, 4.239, 5.5], [-5.495, 7.235, 5.5], [-10.004, 7.235, 5.5], [-8.914, -1.754, 5.5], [-11.203, -0.885, 6.45], [-5.554, 2.111, 6.45], [-10.063, 2.111, 6.45], [-4.415, 5.107, 6.45], [-8.924, 5.107, 6.45], [-13.433, 5.107, 6.45], [-7.785, 8.103, 6.45], [-6.694, -0.885, 6.45], [-3.332, 2.981, 7.328], [-7.841, 2.981, 7.328], [-12.35, 2.981, 7.328], [-6.702, 5.977, 7.328], [-11.21, 5.977, 7.328], [-15.719, 5.977, 7.328], [-4.471, -0.015, 7.328], [-8.98, -0.015, 7.328], [-2.213, 0.842, 8.339], [-6.722, 0.842, 8.339], [-11.231, 0.842, 8.339], [-5.583, 3.838, 8.339], [-10.092, 3.838, 8.339], [-4.443, 6.834, 8.339], [-8.952, 6.834, 8.339], [-7.862, -2.155, 8.339], [-10.108, -1.3, 9.342], [-4.46, 1.696, 9.342], [-8.969, 1.696, 9.342], [-3.321, 4.692, 9.342], [-7.83, 4.692, 9.342], [-12.338, 4.692, 9.342], [-6.69, 7.688, 9.342], [-5.6, -1.3, 9.342], [-2.204, 2.566, 10.345], [-6.716, 2.558, 10.333], [-11.231, 2.54, 10.35], [-5.58, 5.554, 10.337], [-10.093, 5.55, 10.332], [-14.596, 5.549, 10.348], [-3.35, -0.439, 10.327], [-7.863, -0.448, 10.348], [-1.08, 0.4, 11.319], [-5.586, 0.428, 11.322], [-10.093, 0.403, 11.345], [-4.444, 3.424, 11.328], [-8.954, 3.416, 11.321], [-13.471, 3.389, 11.332], [-7.825, 6.407, 11.332], [-12.334, 6.39, 11.339], [-3.339, 1.282, 12.251], [-7.842, 1.282, 12.26], [-12.351, 1.261, 12.279], [-6.71, 4.275, 12.255], [-11.223, 4.253, 12.264], [-5.578, 7.26, 12.262], [-10.087, 7.272, 12.248], [-8.988, -1.74, 12.272], [-11.272, -0.901, 13.178], [-5.634, 2.187, 13.173], [-10.126, 2.151, 13.182], [-4.508, 5.153, 13.206], [-9.059, 5.164, 13.173], [-13.54, 5.1, 13.185], [-7.892, 8.161, 13.168], [-6.786, -0.835, 13.162], [-14.063, 1.971, 15.966], [-16.368, 4.718, 15.389], [-20.516, 4.46, 15.2], [-21.749, 1.185, 15.29], [-19.41, 7.618, 15.239], [-23.522, 7.42, 15.263], [-24.032, 3.969, 15.48], [-17.476, 1.575, 15.239], [-26.784, 6.605, 15.54], [-12.147, 1.356, 18.531], [-14.04, 4.474, 18.273], [-16.937, 2.612, 18.259], [-19.522, 0.348, 17.968], [-16.002, 7.305, 18.204], [-18.819, 5.597, 17.965], [-21.334, 3.236, 18.153], [-20.787, 8.51, 18.2], [-23.308, 6.193, 18.286], [-14.532, 1.882, 20.92], [-16.399, 4.879, 20.92], [-19.163, 2.881, 20.92], [-21.926, 0.884, 20.92], [-18.266, 7.875, 20.92], [-21.029, 5.877, 20.92], [-23.793, 3.88, 20.92], [-17.296, -0.115, 20.92], [-25.659, 6.876, 20.92], [-12.218, 1.383, 23.397], [-14.084, 4.379, 23.397], [-16.848, 2.382, 23.397], [-19.611, 0.384, 23.397], [-15.95, 7.375, 23.397], [-18.714, 5.378, 23.397], [-21.478, 3.381, 23.397], [-20.581, 8.374, 23.397], [-23.344, 6.377, 23.397]]}, "structure_relaxed_by_DFT": {"cell_angstrom": [[-5.6, 8.988, 0.0], [-10.157, -2.996, 0.0], [0.0, 0.0, 28.897]], "elements": ["Si", "Si", "Si", "Si", "Si", "Si", "Si", "Si", "W", "W", "W", "W", "W", "W", "W", "W", "Si", "Si", "Si", "Si", "Si", "Si", "Si", "Si", "Si", "Si", "Si", "Si", "Si", "Si", "Si", "Si", "W", "W", "W", "W", "W", "W", "W", "W", "Si", "Si", "Si", "Si", "Si", "Si", "Si", "Si", "Si", "Si", "Si", "Si", "Si", "Si", "Si", "Si", "W", "W", "W", "W", "W", "W", "W", "W", "Si", "Si", "Si", "Si", "Si", "Si", "Si", "Si", "Pb", "Pb", "Pb", "Pb", "Pb", "Pb", "Pb", "Pb", "Pb", "Pb", "Pb", "Pb", "Pb", "Pb", "Pb", "Pb", "Pb", "Pb", "Pb", "Pb", "Pb", "Pb", "Pb", "Pb", "Pb", "Pb", "Pb", "Pb", "Pb", "Pb", "Pb", "Pb", "Pb", "Pb", "Pb", "Pb"], "positions_angstrom": [[-3.265, 1.242, 5.5], [-7.774, 1.242, 5.5], [-12.283, 1.242, 5.5], [-6.635, 4.239, 5.5], [-11.144, 4.239, 5.5], [-5.495, 7.235, 5.5], [-10.004, 7.235, 5.5], [-8.914, -1.754, 5.5], [-11.203, -0.885, 6.45], [-5.554, 2.111, 6.45], [-10.063, 2.111, 6.45], [-4.415, 5.107, 6.45], [-8.924, 5.107, 6.45], [-13.433, 5.107, 6.45], [-7.785, 8.103, 6.45], [-6.694, -0.885, 6.45], [-3.332, 2.981, 7.328], [-7.841, 2.981, 7.328], [-12.35, 2.981, 7.328], [-6.702, 5.977, 7.328], [-11.21, 5.977, 7.328], [-15.719, 5.977, 7.328], [-4.471, -0.015, 7.328], [-8.98, -0.015, 7.328], [-2.213, 0.842, 8.339], [-6.722, 0.842, 8.339], [-11.231, 0.842, 8.339], [-5.583, 3.838, 8.339], [-10.092, 3.838, 8.339], [-4.443, 6.834, 8.339], [-8.952, 6.834, 8.339], [-7.862, -2.155, 8.339], [-10.108, -1.3, 9.342], [-4.46, 1.696, 9.342], [-8.969, 1.696, 9.342], [-3.321, 4.692, 9.342], [-7.83, 4.692, 9.342], [-12.338, 4.692, 9.342], [-6.69, 7.688, 9.342], [-5.6, -1.3, 9.342], [-2.2, 2.56, 10.336], [-6.716, 2.555, 10.339], [-11.223, 2.546, 10.341], [-5.582, 5.553, 10.341], [-10.091, 5.551, 10.334], [-14.594, 5.549, 10.347], [-3.348, -0.442, 10.329], [-7.856, -0.446, 10.345], [-1.086, 0.409, 11.326], [-5.594, 0.431, 11.337], [-10.1, 0.408, 11.352], [-4.45, 3.43, 11.324], [-8.963, 3.42, 11.333], [-13.481, 3.394, 11.331], [-7.839, 6.407, 11.346], [-12.344, 6.389, 11.348], [-3.354, 1.295, 12.228], [-7.862, 1.288, 12.245], [-12.373, 1.274, 12.243], [-6.736, 4.283, 12.245], [-11.25, 4.256, 12.241], [-5.606, 7.271, 12.251], [-10.108, 7.282, 12.23], [-9.007, -1.729, 12.256], [-11.295, -0.874, 13.181], [-5.634, 2.203, 13.153], [-10.151, 2.147, 13.176], [-4.536, 5.159, 13.193], [-9.097, 5.16, 13.172], [-13.57, 5.096, 13.182], [-7.906, 8.18, 13.152], [-6.805, -0.841, 13.161], [-14.098, 1.879, 15.89], [-16.461, 4.691, 15.467], [-20.401, 4.334, 15.191], [-21.792, 1.14, 15.286], [-19.362, 7.619, 15.231], [-23.23, 7.353, 15.258], [-24.004, 3.947, 15.468], [-17.566, 1.602, 15.285], [-26.616, 6.607, 15.55], [-12.123, 1.418, 18.422], [-14.035, 4.432, 18.159], [-16.894, 2.563, 18.3], [-19.454, 0.434, 17.807], [-15.949, 7.333, 18.168], [-18.716, 5.555, 17.832], [-21.412, 3.236, 18.117], [-20.667, 8.518, 18.206], [-23.268, 6.23, 18.282], [-14.542, 1.881, 20.812], [-16.408, 4.878, 20.812], [-19.172, 2.88, 20.812], [-21.936, 0.883, 20.812], [-18.275, 7.874, 20.812], [-21.039, 5.876, 20.812], [-23.802, 3.879, 20.812], [-17.306, -0.116, 20.812], [-25.669, 6.875, 20.812], [-12.227, 1.382, 23.289], [-14.094, 4.378, 23.289], [-16.857, 2.381, 23.289], [-19.621, 0.383, 23.289], [-15.96, 7.374, 23.289], [-18.724, 5.377, 23.289], [-21.487, 3.38, 23.289], [-20.59, 8.373, 23.289], [-23.354, 6.376, 23.289]]}, "work_of_adhesion_is_capped": "The calculated work to part is larger than the metal's own work of cohesion, so the work of adhesion is the latter. The work to part is the interface's, and a margin of under about 0.1 J/m² doesn't settle which would break first.", "notes_on_the_results": {"warnings": ["The first layer's atoms have moved sideways against one another by 1.1 Å in rms, so that layer has turned or rearranged under the rest of the film, and the results are for that structure. In PET-MAD this placing takes 1.11 J/m² to part, against a median of 1.09 for all 16.", "Relaxed from where they part, the two sides would give 1.40 J/m². The work to part is less, since a side lies lower when it's relaxed as it was first made."]}, "run_times": ["search of a film's placings with PET-MAD (108 atoms): 105 s on 16 vCPUs (AMD EPYC).", "r²SCAN+rVV10 relaxation of a slab, 5 runs (36 to 108 atoms): 52 to 484 s each on 16 vCPUs (AMD EPYC, Intel Xeon)."]}